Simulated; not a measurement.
{"formula": "RbCl", "space_group": "Fm-3m", "property": "relaxed structure and ground state", "method": {"name": "r²SCANh", "program": "dft", "in_general": "The crystal is relaxed with density functional theory in a plane-wave PAW code, using r²SCANh, a hybrid of r²SCAN with a tenth of exact exchange, with spin. DFT starts from a learned potential's guess (PET-MAD or PET-OMat) where that lies near the starting structure, and from the starting structure too where the guess goes far. A few collinear magnetic orders are tried wherever a moment survives, and the relaxation keeps the starting symmetry unless such an order lowers it. All this is at 0 K, for perfectly ordered crystals, without zero-point energy, spin–orbit coupling, a Hubbard U or long-range dispersion forces. Here r²SCAN relaxes each crystal first and searches its magnetic orders. r²SCANh then relaxes it again on a coarser k-mesh, and its energy is corrected to the usual mesh by the change that r²SCAN shows between the two. That leaves an error of about 2 meV per atom in an insulator, and up to 20 in a metal. Where both functionals give a crystal no moments and a gap of over 0.15 eV, and r²SCAN shows that the coarser mesh displaces its structure, that is corrected in the same way."}, "structure": {"cell": {"a": 6.612}, "sites": [["Rb", "4a", 0, 0, 0], ["Cl", "4b", 0.5, 0.5, 0.5]], "relaxed_in": "r²SCANh", "starting_structure": "a measured one from the Crystallography Open Database", "before_relaxation": {"space_group": "Fm-3m", "cell": {"a": 6.579}, "sites": [["Rb", "4a", 0, 0, 0], ["Cl", "4b", 0.5, 0.5, 0.5]]}}, "values": {"volume_Å3_per_atom": 36.13, "density_g_per_cm3": 2.78, "formation_energy_eV_per_atom": -2.236, "band_gap_eV": 6.25, "least_direct_gap_eV": 6.25, "magnetic_order": "none"}, "measured": ["Measured at an unlisted temperature: a = 6.579 Å (source paper unknown; COD 9009736). That cell is probably in the old kX units, and so may be 0.2% too short. The relaxed volume is 1.5% larger."], "notes_on_the_results": {"notes": ["Relaxed RbCl: space group Fm-3m, 2 atoms in the primitive cell, 36.13 Å³ per atom, 2.78 g/cm³", "Neighbours: Rb has 6 Cl at 3.31 Å [RbCl₆ octahedron]. Cl has 6 Rb at 3.31 Å.", "Formation energy: −2.236 eV per atom, from bcc Rb (space group Im-3m) and Cl₂ molecules.", "Magnetism: no moments.", "r²SCAN had relaxed the crystal to 36.18 Å³ per atom.", "Band gap (r²SCANh): 6.25 eV, direct, at Γ. On this structure r²SCAN's gap is 5.56 eV, and direct."]}, "run_times": {"this_calculation": ["r²SCAN single point, 3 runs (2 atoms): from 1 s (8×8×8 k-mesh) to 3 s (4×4×4 k-mesh) on 4 vCPUs (Intel Xeon), summing to 6 s.", "r²SCAN relaxation, 2 runs (2 atoms): 2 s (5×5×5 k-mesh, 4 steps) and 2 s (8×8×8 k-mesh, 2 steps) on 4 vCPUs (Intel Xeon).", "r²SCANh relaxation (2 atoms, 4×4×4 k-mesh, 3 steps): 6 s on 16 vCPUs (Intel Xeon).", "r²SCAN single point with band energies, 2 runs (2 atoms, 5×5×5 k-mesh): 1 s (bands at 2 k-points) and 2 s (bands at 47 k-points) on 4 vCPUs (Intel Xeon).", "r²SCANh single point (2 atoms, 4×4×4 k-mesh): 14 s on 16 vCPUs (Intel Xeon).", "Together these used 6.2 vCPU-minutes."]}}